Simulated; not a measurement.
{"formula": "C3H9Cl4SSb", "space_group": "C2/c", "property": "Bader charges", "method": {"name": "r²SCAN+rVV10, with Bader's analysis of the density", "program": "our DFT code", "known_error": "In our tests on over 100 crystals, our DFT code's and VASP's mean charges of an element differed by 0.01 e in the median, and by about 0.3 e at most, in perchlorates, where our DFT code's match a calculation with all the electrons."}, "notes": ["Sites are numbered by element in the order of the structure's list, and are given only where an element's atoms differ by 0.05 e or more.", "A Bader charge is not an oxidation state: in a salt it's usually smaller, and in an alloy it also counts how the atoms share the space.", "Our own script averages the atoms' charges, and gives any maximum of the density on a bond between two like atoms of a non-metal or metalloid to those atoms.", "The values leave out spin–orbit coupling.", "The remaining notes are on the crystal's structure and ground state.", "The gap in r²SCAN+rVV10 is typically 20 to 30% too narrow, by our tests.", "With spin–orbit coupling a gap in r²SCAN+rVV10 is usually too narrow, so it needn't be nearer the real one than the gap without."], "caution": "The crystal's structure or ground state is in some doubt; see the notes after the results.", "structure": {"cell": {"a": 12.961, "b": 13.059, "c": 12.114, "beta": 91.28}, "sites": [["Sb", "8f", 0.0419, 0.2142, 0.9286], ["C", "8f", 0.1594, 0.4313, 0.2064], ["C", "8f", 0.1833, 0.0684, 0.2383], ["C", "8f", 0.2341, 0.4383, 0.5473], ["H", "8f", 0.1082, 0.4948, 0.2245], ["H", "8f", 0.1184, 0.1115, 0.2701], ["H", "8f", 0.1269, 0.3822, 0.1419], ["H", "8f", 0.1576, 0.0236, 0.1668], ["H", "8f", 0.1776, 0.3861, 0.2798], ["H", "8f", 0.1783, 0.3839, 0.5787], ["H", "8f", 0.1983, 0.488, 0.4851], ["H", "8f", 0.1982, 0.0998, 0.4849], ["H", "8f", 0.2475, 0.1186, 0.2189], ["S", "8f", 0.2216, 0.0205, 0.8438], ["Cl", "4a", 0, 0, 0], ["Cl", "4c", 0.25, 0.25, 0], ["Cl", "8f", 0.0356, 0.2514, 0.3968], ["Cl", "8f", 0.045, 0.3982, 0.8945], ["Cl", "8f", 0.1292, 0.2051, 0.6755]], "relaxed_in": "r²SCAN+rVV10", "starting_structure": "a measured one from the Crystallography Open Database"}, "values": {"mean_charges_e": {"Sb": 1.68, "C": -0.18, "H": 0.11, "S": 0.39, "Cl": -0.63}, "charges_of_unlike_sites_e": {"Cl1": -0.71, "Cl2": -0.69, "Cl3": -0.59, "Cl4": -0.61, "Cl5": -0.63}, "mean_basin_volumes_Å3": {"Sb": 20.3, "C": 11.4, "H": 5.9, "S": 16.9, "Cl": 32.2}}, "ground_state": {"method": "r²SCAN+rVV10", "program": "our DFT code", "energy_above_hull_meV_per_atom": 0, "magnetic_order": "none"}, "notes_on_the_results": {"notes": ["The remaining notes are on the crystal's structure and ground state.", "The ground state's band edges weren't searched for again with spin–orbit coupling, so its gap with that may be too wide."]}, "run_times": {"this_property": ["Our DFT code, r²SCAN+rVV10 single point with Bader charges (72 atoms, 36 k-points): 34 s on 16 vCPUs (AMD EPYC)."]}}